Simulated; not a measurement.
{"formula": "La4N2Te2Se", "space_group": "C2/m", "property": "electric field gradients and quadrupole couplings", "method": {"name": "r²SCAN+rVV10", "program": "dft", "known_error": "In our tests on 74 crystals, 83 quadrupole couplings of various elements lay typically 10% from the measured ones, and within 25% four times in five, though small ones can be far off."}, "notes": ["The gradients are for atoms at rest. Vzz is the tensor's principal value of largest size. A coupling is the size of eQVzz/h, for the isotope's tabulated quadrupole moment Q (Stone, IAEA, INDC(NDS)-0833, 2021). A site's number counts its element's sites in the structure's order.", "Spin–orbit coupling is left out, which can move the gradients at and beside Te. In our tests it moved some heavy elements' by next to nothing, and Bi's in Bi₂Se₃ by over half.", "The remaining notes are on the crystal's structure and ground state.", "Without spin–orbit coupling, a narrow gap in r²SCAN+rVV10 of a compound of Sb, Te, Hg or Tl can be too wide as well as too narrow."], "structure": {"cell": {"a": 16.084, "b": 4.196, "c": 7.754, "beta": 110.34}, "sites": [["La", "4i", 0.2117, 0, 0.155], ["La", "4i", 0.4591, 0, 0.2396], ["N", "4i", 0.3265, 0, 0.0234], ["Te", "4i", 0.1318, 0, 0.5354], ["Se", "2a", 0, 0, 0]], "relaxed_in": "r²SCAN+rVV10", "starting_structure": "a calculated one from the Alexandria database"}, "values": {"sites": {"La1": {"Vzz_1e21_V_per_m2": 9.28, "asymmetry": 0.53, "isotope": "139La", "quadrupole_coupling_size_MHz": 46.2, "highest_NQR_line_MHz": 9.61}, "La2": {"Vzz_1e21_V_per_m2": -9.95, "asymmetry": 0.18, "isotope": "139La", "quadrupole_coupling_size_MHz": 49.6, "highest_NQR_line_MHz": 10.6}, "N": {"Vzz_1e21_V_per_m2": -1.45, "asymmetry": 0.29, "Vzz_axis": "towards a neighbouring La", "isotope": "14N", "quadrupole_coupling_size_MHz": 0.717, "highest_NQR_line_MHz": 0.589}, "Te": {"Vzz_1e21_V_per_m2": -1.14, "asymmetry": 0.2}, "Se": {"Vzz_1e21_V_per_m2": -5.12, "asymmetry": 0.75}}}, "ground_state": {"method": "r²SCAN+rVV10", "program": "dft", "energy_above_hull_meV_per_atom": 5, "magnetic_order": "none"}, "notes_on_the_results": {"notes": ["By Löwdin's projections, N's p orbital along the axis of Vzz holds 1.36 electrons, and the two across it 1.35 each on average. These counts move charge from anions to cations, so they compare only between sites with like neighbours, and to about 0.03 electron. In our tests an imbalance of under 0.2 electron followed the gradient poorly."]}, "run_times": {"this_property": ["r²SCAN+rVV10 single point with electric field gradients (9 atoms, 160 k-points): 29 s on 4 vCPUs (AMD EPYC).", "r²SCAN+rVV10 single point (9 atoms, 160 k-points): 31 s on 4 vCPUs (AMD EPYC).", "Together these used 4.0 vCPU-minutes."]}}